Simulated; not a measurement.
{"formula": "CsReO2F4", "space_group": "P-42_1m", "property": "Bader charges", "method": {"name": "r²SCAN+rVV10, with Bader's analysis of the density", "program": "our DFT code", "known_error": "In our tests on over 100 crystals, our DFT code's and VASP's mean charges of an element differed by 0.01 e in the median, and by about 0.3 e at most, in perchlorates, where our DFT code's match a calculation with all the electrons."}, "notes": ["Sites are numbered by element in the order of the structure's list, and are given only where an element's atoms differ by 0.05 e or more.", "A Bader charge is not an oxidation state: in a salt it's usually smaller, and in an alloy it also counts how the atoms share the space.", "Our own script averages the atoms' charges, and gives any maximum of the density on a bond between two like atoms of a non-metal or metalloid to those atoms.", "The values leave out spin–orbit coupling.", "The remaining notes are on the crystal's structure and ground state.", "The gap of a halide in r²SCAN+rVV10 is typically 25 to 35% too narrow, by our tests.", "With spin–orbit coupling a gap in r²SCAN+rVV10 is usually too narrow, so it needn't be nearer the real one than the gap without."], "caution": "The crystal's structure or ground state is in some doubt; see the notes after the results.", "values": {"mean_charges_e": {"Cs": 0.96, "Re": 3.26, "O": -0.77, "F": -0.67}, "charges_of_unlike_sites_e": {"F1": -0.71, "F2": -0.63}, "mean_basin_volumes_Å3": {"Cs": 37.3, "Re": 8.7, "O": 18.6, "F": 16.1}}, "structure": {"cell": {"a": 6.519, "c": 8.426}, "sites": [["Cs", "2c", 0, 0.5, 0.1951], ["Re", "2c", 0, 0.5, 0.6956], ["O", "4e", 0.1428, 0.6428, 0.5682], ["F", "4e", 0.1368, 0.6368, 0.8753], ["F", "4e", 0.3001, 0.8001, 0.2696]], "relaxed_in": "r²SCAN+rVV10", "starting_structure": "a calculated one, made by putting other elements into a structure from the Materials Project or the Crystallography Open Database and relaxing it with the learned potential PET-OMat"}, "ground_state": {"method": "r²SCAN+rVV10", "program": "our DFT code", "energy_above_hull_meV_per_atom": 55, "magnetic_order": "none"}, "notes_on_the_results": {"notes": ["The basins leave out 18% of the cell, where the density is under 0.001 electrons per bohr³.", "The remaining notes are on the crystal's structure and ground state.", "The crystal's relaxation moved far from the starting structure.", "The crystal's strongest bonds, judged by their lengths, formed layers before its relaxation, and now form a three-dimensional network.", "The crystal lies 55 meV per atom above another structure of this formula, one built by analogy with a form of CsReO₂Cl₄, in space group P2_1/c."]}, "run_times": {"this_property": ["Our DFT code, r²SCAN+rVV10 single point with Bader charges (16 atoms, 96 k-points): 43 s on 4 vCPUs (Intel Xeon)."]}}